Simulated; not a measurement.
{"formula": "PtTe4Cl", "space_group": "C2/m", "property": "relaxed structure and formation energy", "method": {"name": "r²SCAN+rVV10", "program": "our DFT code", "known_error": "On layered crystals in our tests, it missed measured formation enthalpies by 0.08 eV per atom and volumes by 1.9% on average. Its competing phases and elements may have used any of our builds. Put on one zero, their energies agreed within 0.13 meV per atom in nine of ten, but about one magnetic run in fifty ended in another state."}, "notes": ["A learned potential took the relaxation's first steps, and DFT finished it. No distortion of lower symmetry was looked for, except any that an order of spins or orbitals brings, so the crystal may be unstable against one.", "The values with spin–orbit coupling rest on a further run, with no atom moved. All the others leave it out. In our tests on six compounds, our DFT code and VASP differed by 0.01 eV per atom on average in the coupling's effect on the formation energy.", "The hull is built from a list of measured and predicted phases of these elements, in the same method. Most of those were relaxed by a learned potential and then loosely by DFT, which in a few left the potential's cell as it was.", "In our tests the cohesive energies of 22 transition metals missed by 0.4 eV per atom on average, and a compound carries its elements' errors in proportion.", "A label such as Te1 counts that element's sites, in the structure's order.", "The formation energy is relative to fcc Pt, trigonal Te and Cl₂ molecules.", "Our list of phases has no other structure of this formula, so none was compared.", "Its two gaps alone don't show whether spin–orbit coupling has inverted the bands.", "Without spin–orbit coupling, a narrow gap in r²SCAN+rVV10 of a compound of Sb, Te, Hg or Tl can be too wide as well as too narrow.", "With spin–orbit coupling a gap in r²SCAN+rVV10 is usually too narrow, unless the bands are inverted, so it needn't be nearer the real one than the gap without."], "caution": "Some of these results are doubtful; see the notes after them.", "structure": {"cell": {"a": 16.785, "b": 8.328, "c": 4.95, "beta": 91.18}, "sites": [["Pt", "4i", 0.0698, 0, 0.3278], ["Te", "4g", 0, 0.2123, 0], ["Te", "4i", 0.203, 0, 0.0083], ["Te", "8j", 0.1427, 0.2282, 0.6359], ["Cl", "4i", 0.4078, 0, 0.6992]], "relaxed_in": "r²SCAN+rVV10", "before_relaxation": {"source": "a calculated one from the Alexandria database", "space_group": "C2/m", "cell": {"a": 17.217, "b": 8.458, "c": 5.045, "beta": 93.52}, "sites": [["Pt", "4i", 0.0686, 0, 0.335], ["Te", "4g", 0, 0.2128, 0], ["Te", "4i", 0.1982, 0, 0.033], ["Te", "8j", 0.1392, 0.2246, 0.651], ["Cl", "4i", 0.4042, 0, 0.6801]]}}, "values": {"formation_energy_eV_per_atom": -0.315, "energy_above_hull_meV_per_atom": 74, "cohesive_energy_eV_per_atom": 3.22, "band_gap_eV": 0.26, "gap_is_direct": false, "least_direct_gap_eV": 0.59, "density_g_per_cm3": 7.11, "volume_Å3_per_atom": 28.83, "magnetic_order": "none", "formation_energy_with_spin_orbit_eV_per_atom": -0.297, "band_gap_with_spin_orbit_eV": 0.13, "least_direct_gap_with_spin_orbit_eV": 0.52, "dimensions_of_bonding": 2, "is_polar": false, "nearest_neighbours_Å": {"Pt–Te": 2.66, "Te–Cl": 2.92}, "neighbours": {"Pt": "5 Te (2 at 2.66, 2 at 2.71 and 1 at 2.76 Å) and 1 Pt at 2.93 Å", "Te1": "2 Pt at 2.66 Å (97° apart) and 2 Te at 3.03 Å", "Te2": "1 Pt at 2.76 Å and 2 Te at 2.82 Å", "Te3": "1 Pt at 2.71 Å, 2 Te at 2.82 and 3.03 Å and 1 Cl at 2.92 Å", "Cl": "2 Te at 2.92 Å (102° apart)"}, "lowest_mixture_of_other_formulas": [{"formula": "PtTe2", "space_group": "P-3m1", "share_of_atoms": 0.5, "formation_energy_eV_per_atom": -0.427, "structure_is_from": "the Materials Project"}, {"formula": "Te3Cl2", "space_group": "P2_1/c", "share_of_atoms": 0.417, "formation_energy_eV_per_atom": -0.421, "structure_is_from": "the Materials Project"}, {"formula": "Te", "share_of_atoms": 0.083}], "energy_above_that_mixture_meV_per_atom": 74}, "notes_on_the_results": {"notes": ["With a gap as narrow as this crystal's, r²SCAN+rVV10 can put the wrong valley lowest, as it does in Ge.", "Through its 5 Te, Pt shares an edge with 1 Pt. That count leaves out Cl.", "The strongest bonds, judged by their lengths, form layers, and the shortest contact between those is Te–Cl at 3.79 Å.", "No moments survive from a start with parallel spins.", "The band gap is indirect, from the zone-boundary point k = (1, 0, −0.5) to a point near k = (0.93, 0.36, 0.21). The least direct gap lies at a point near k = (0.65, 0.38, 0.31). Here k is in the reciprocal axes of the conventional cell."]}, "run_times": {"relaxation_and_ground_state": ["The learned potential PET-MAD, first guess at the structure, which DFT may not use (12 atoms): 9 s on 4 vCPUs (AMD EPYC).", "Our DFT code, r²SCAN+rVV10 single point, 4 runs (12 atoms): from 12 s (36 k-points, light settings) to 33 s (32 k-points, spin-polarised) on 4 vCPUs (Intel Xeon), summing to 87 s.", "Our DFT code, r²SCAN+rVV10 single point (12 atoms, 128 k-points): 19 s on 16 vCPUs (Intel Xeon).", "Our DFT code, r²SCAN+rVV10 relaxation, 2 runs (12 atoms): 13 s (120 k-points, 2 steps) and 38 s (60 k-points, 11 steps) on 16 vCPUs (Intel Xeon).", "Our DFT code, r²SCAN+rVV10 single point with band energies, 3 runs (12 atoms, 64 k-points): from 12 s (bands at 76 k-points) to 25 s (bands at 131 k-points) on 16 vCPUs (Intel Xeon), summing to 54 s.", "Our DFT code, r²SCAN+rVV10+SOC single point with band energies, 2 runs (12 atoms, 36 k-points): 23 s (bands at 14 k-points) and 37 s (with a search for the band edges over many further k-points) on 16 vCPUs (Intel Xeon).", "Together these used 55 vCPU-minutes."]}}